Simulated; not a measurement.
{"formula": "CoPtTe4", "space_group": "C2/m", "property": "electric field gradients and quadrupole couplings", "method": {"name": "r²SCAN+rVV10", "program": "dft", "known_error": "These runs use's own PAW data, which differ from the ground state's."}, "notes": ["The gradients are for atoms at rest. Vzz is the tensor's principal value of largest size. A coupling is the size of eQVzz/h, for the isotope's tabulated quadrupole moment Q (Stone, IAEA, INDC(NDS)-0833, 2021). A site's number counts its element's sites in the structure's order.", "Spin–orbit coupling is left out, which can move the gradients at and beside Pt and Te. In our tests it moved some heavy elements' by next to nothing, and Bi's in Bi₂Se₃ by over half.", "We haven't compared a gradient at Pt with measurement, so the known error doesn't cover it."], "caution": "Some of these results are doubtful; see the notes after them.", "structure": {"cell": {"a": 12.658, "b": 3.914, "c": 6.809, "beta": 122.32}, "sites": [["Co", "2a", 0, 0, 0], ["Pt", "2d", 0, 0.5, 0.5], ["Te", "4i", 0.1242, 0, 0.8054], ["Te", "4i", 0.3778, 0, 0.7248]], "relaxed_in": "r²SCAN+rVV10", "starting_structure": "a calculated one, made by putting other elements into a structure from the Materials Project or the Crystallography Open Database and relaxing it with the learned potential PET-OMat"}, "values": {"sites": {"Co": {"Vzz_1e21_V_per_m2": 2.4, "asymmetry": 0.44, "isotope": "59Co", "quadrupole_coupling_size_MHz": 24.4, "highest_NQR_line_MHz": 5.13}, "Pt": {"Vzz_1e21_V_per_m2": 7.12, "asymmetry": 0.14, "Vzz_axis": "at 57° to its shortest bond (to Te)"}, "Te1": {"Vzz_1e21_V_per_m2": -16.3, "asymmetry": 0.13}, "Te2": {"Vzz_1e21_V_per_m2": 15.3, "asymmetry": 0.69}}}, "ground_state": {"method": "r²SCAN+rVV10", "program": "dft", "energy_above_hull_meV_per_atom": 9, "magnetic_order": "none"}, "notes_on_the_results": {"notes": ["By Löwdin's projections in the DFT code, Pt's d orbitals hold 8.93 electrons, and dxy + dx²−y² − (dxz + dyz)/2 − dz² is −0.03, with z along the axis of Vzz. These counts move charge from anions to cations, so they compare only between sites with like neighbours, and to about 0.03 electron. A positive imbalance makes Vzz more positive, but uneven p orbitals, which aren't counted, often outweigh it.", "The gradient at Pt is what is left of large parts that cancel.", "At Co, Te1 and Te2, a coarser mesh of k-points may change the gradient by up to a quarter, or by 0.04 × 10²¹ V/m² where it is small."]}, "run_times": {"this_property": ["r²SCAN+rVV10 single point with electric field gradients (6 atoms, 3,072 k-points): 71 s on 16 vCPUs (Intel Xeon).", "r²SCAN+rVV10 single point with electric field gradients on a coarser k-mesh as a check (6 atoms, 1,296 k-points): 1.7 min on 4 vCPUs (Intel Xeon).", "r²SCAN+rVV10 single point (6 atoms, 675 k-points): 17 s on 16 vCPUs (AMD EPYC).", "Together these used 30 vCPU-minutes."]}}